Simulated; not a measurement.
{"formula": "Li5Ni7O12", "space_group": "C2", "property": "a calculation that gave no result", "of": {"calculation": "magnetocrystalline anisotropy", "settings": {"functional": "r2SCAN", "self-consistent": false}}, "method": {"name": "magnetocrystalline anisotropy, for the crystal as relaxed in r²SCAN+U (U = 2.4 eV on Ni)", "program": "dft"}, "notes": ["The remaining notes are on the crystal's structure and ground state.", "In our tests on oxides of divalent Mn or Ni, the gap in r²SCAN with a U was mostly too narrow, by up to 1.8 eV.", "r²SCAN+U can choose the wrong magnetic order, or give one to a crystal that really has none."], "caution": "The crystal's structure or ground state is in some doubt; see the notes after the results.", "structure": {"cell": {"a": 5.046, "b": 8.52, "c": 9.56, "beta": 98.88}, "sites": [["Li", "2a", 0, 0, 0], ["Li", "4c", 0.254, 0.8298, 0.2497], ["Li", "4c", 0.2484, 0.0012, 0.7542], ["Ni", "2a", 0, 0.3315, 0], ["Ni", "2a", 0, 0.6637, 0], ["Ni", "2b", 0, 0.1599, 0.5], ["Ni", "2b", 0, 0.4924, 0.5], ["Ni", "2b", 0, 0.8269, 0.5], ["Ni", "4c", 0.2449, 0.1604, 0.2468], ["O", "4c", 0.1077, 0.6502, 0.378], ["O", "4c", 0.1064, 0.5002, 0.8874], ["O", "4c", 0.1156, 0.0051, 0.38], ["O", "4c", 0.1126, 0.1802, 0.8816], ["O", "4c", 0.1136, 0.3226, 0.3878], ["O", "4c", 0.1504, 0.8201, 0.8914]], "relaxed_in": "r²SCAN+U (U = 2.4 eV on Ni)", "starting_structure": "a calculated one from the Materials Project"}, "ground_state": {"method": "r²SCAN+U", "program": "dft", "energy_above_hull_meV_per_atom": 18, "magnetic_order": "ferrimagnetic", "kind_of_order_is_decided_in_this_method": false}, "notes_on_the_results": {"notes": ["The anisotropy is not settled, since the spins' response to spin–orbit coupling comes out unstable. An unstable response may be the method's fault, or the calculated collinear order may be no minimum.", "The remaining notes are on the crystal's structure and ground state.", "The magnetic order is undecided, since the runs disagree on how the lowest states rank.", "Against the structure on which the magnetic orders were first compared, the lowest one's relaxation strains the crystal by up to 1.7% and shifts atoms by up to 0.14 Å."]}, "run_times": {"this_calculation": ["r²SCAN single point with force-theorem magnetic anisotropy, stopped by an error, 3 runs (24 atoms, 108 k-points, spin-polarised): 2.5 to 5.7 min each on 16 vCPUs (Intel Xeon), summing to 12 min."]}}